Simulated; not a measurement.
{"formula": "NiPd3Zn", "space_group": "C2/m", "property": "magnetic ground state among collinear orders", "method": {"name": "r²SCAN", "program": "dft", "known_error": "On metals of V to Ni other than oxides and halides in our tests, it told rightly whether a magnet has a net moment or is an antiferromagnet in 82 of 96, made strong magnets' net moments 14% too large on average, and gave moments to 13 of 22 that have no magnetic order. Its competing phases and elements may have used any of our builds. Put on one zero, their energies agreed within 0.13 meV per atom in nine of ten, but about one magnetic run in fifty ended in another state."}, "notes": ["The moments are spins alone, and a site's is that within a sphere whose radius is about 0.4 of its atom's shortest bond.", "A label such as Pd1 counts that element's sites, in the structure's order.", "Moments that are too large can reverse the polarisation's sign, as they do in iron.", "In our tests r²SCAN made most magnetic metals' net moments too large, a few by over half. A weak moment can be several times too large, and even a large one may not be real."], "caution": "Some of these results are doubtful; see the notes after them.", "structure": {"cell": {"a": 14.571, "b": 2.809, "c": 6.933, "beta": 103.62}, "sites": [["Ni", "4i", 0.2135, 0, 0.359], ["Pd", "4i", 0.1984, 0, 0.8435], ["Pd", "4i", 0.4009, 0, 0.9159], ["Pd", "4i", 0.4019, 0, 0.4875], ["Zn", "4i", 0.0162, 0, 0.76]], "relaxed_in": "r²SCAN", "starting_structure": "a calculated one from the Alexandria database"}, "values": {"magnetic_order": "ferromagnetic", "kind_of_order_is_decided_in_this_method": true, "net_moment_μB_per_formula_unit": 1.22, "magnetisation_T": 0.21, "site_moments_μB": {"Ni": 1.03, "Pd1": 0.14, "Pd2": 0.06, "Pd3": 0.1}, "spin_polarisation_at_fermi_level_percent": -38, "list_of_orders": [{"order": "parallel spins", "energy_meV_per_magnetic_atom": 0}, {"order": "spins opposed in none of the Ni–Ni pairs at 2.44 Å, none at 5.52 Å and 1/3 at 6.94 Å", "energy_meV_per_magnetic_atom": 13.3}, {"order": "spins opposed in none of the Ni–Ni pairs at 2.44 Å, all at 5.52 Å and 2/3 at 6.94 Å", "energy_meV_per_magnetic_atom": 13.8}, {"order": "spins opposed in none of the Ni–Ni pairs at 2.44 Å, all at 5.52 Å and all at 6.94 Å", "energy_meV_per_magnetic_atom": 25}, {"order": "spins opposed in all of the Ni–Ni pairs at 2.44 Å, none at 5.52 Å and 2/3 at 6.94 Å", "energy_meV_per_magnetic_atom": 92}]}, "ground_state": {"method": "r²SCAN", "program": "dft", "energy_above_hull_meV_per_atom": 41}, "notes_on_the_results": {"notes": ["By their coarse meshes of k-points, the list's energies can be several meV off.", "The polarisation is averaged over about 0.1 eV, and is negative since it favours the minority spin.", "This is the lowest state found from 14 collinear starts. The list's distances and energies, per Ni, are from rougher runs with fewer k-points, on the structure relaxed from parallel spins. With the two compared states relaxed and with the full k-points, the best other state lies 11.2 meV per Ni higher. The list leaves out further states, from +47 up."]}}